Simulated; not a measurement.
{"formula": "Pb2Sb2S5", "space_group": "Pnma", "property": "band gap", "method": {"name": "HSE06, without phonons or spin–orbit coupling, but for the values that name the coupling", "program": "dft", "known_error": "In our tests on 150 semiconductors to which it gave 1 to 4 eV, HSE06 missed the measured gap by 0.3 eV on average, and was up to about 1 eV too narrow in ionic ones."}, "notes": ["HSE06's band edges were sought on its k-mesh, at points where the ground state's bands lie at or near their edges, and where its own levels pointed to a narrower gap. So a place that symmetry doesn't fix is usually taken from those bands, and is only rough.", "The change that spin–orbit coupling makes to the gap is from HSE06 made self-consistent with it.", "HSE06's band edges weren't searched for again with the coupling, so its gap with that may really be narrower.", "In our tests on 16 gaps under 4 eV, HSE06 with the coupling was 0.2 eV narrower than measured on average, and it can be 1 eV narrower in an ionic crystal.", "Coordinates of k are in the reciprocal axes of the conventional cell."], "caution": "The crystal's structure or ground state is in some doubt; see the notes after the results.", "structure": {"cell": {"a": 19.929, "b": 3.984, "c": 11.377}, "sites": [["Pb", "4c", 0.0958, 0.25, -0.0055], ["Pb", "4c", 0.2082, 0.25, 0.327], ["Sb", "4c", 0.3687, 0.25, 0.1158], ["Sb", "4c", 0.4718, 0.25, 0.7939], ["S", "4c", 0.0778, 0.25, 0.4281], ["S", "4c", 0.1691, 0.25, 0.744], ["S", "4c", 0.2659, 0.25, 0.0039], ["S", "4c", 0.3686, 0.25, 0.6801], ["S", "4c", 0.4807, 0.25, 0.3639]], "relaxed_in": "r²SCAN+rVV10", "starting_structure": "a calculated one from the Materials Project"}, "values": {"band_gap_eV": 1.53, "gap_type": "indirect", "valence_top_at": "near k = (0.26, 0, 0)", "conduction_bottom_at": "near k = (0, 0, 0.33)", "least_direct_gap_eV": 1.62, "least_direct_gap_at": "near k = (0, 0, 0.17)", "band_gap_with_spin_orbit_eV": 1.41, "least_direct_gap_with_spin_orbit_eV": 1.49}, "ground_state": {"method": "r²SCAN+rVV10", "program": "dft", "energy_above_hull_meV_per_atom": 8, "band_gap_eV": 1.22, "band_gap_with_spin_orbit_eV": 1.11, "magnetic_order": "none"}, "notes_on_the_results": {"notes": ["At their nearest, the two edges' k-points lie 0.20 Å⁻¹ apart.", "The remaining notes are on the crystal's structure and ground state.", "The ground state's band edges weren't searched for again with spin–orbit coupling, so its gap with that may be too wide."]}, "run_times": {"this_property": ["HSE06 single point with band energies, 2 runs (36 atoms): 31 s (6 k-points, bands at 3 k-points) and 53 s (10 k-points, bands at 11 k-points) on 32 vCPUs (AMD EPYC).", "HSE06+SOC single point with band energies (36 atoms, 6 k-points, bands at 3 k-points): 3.2 min on 32 vCPUs (AMD EPYC).", "Together these used 2.4 vCPU-hours."]}}